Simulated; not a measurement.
{"formula": "BaBe13", "space_group": "Fm-3c", "property": "Bader charges", "method": {"name": "r²SCAN, with Bader's analysis of the density", "program": "our DFT code", "known_error": "In our tests on over 100 crystals, our DFT code's and VASP's mean charges of an element differed by 0.01 e in the median, and by about 0.3 e at most, in perchlorates, where our DFT code's match a calculation with all the electrons."}, "notes": ["Sites are numbered by element in the order of the structure's list, and are given only where an element's atoms differ by 0.05 e or more.", "A Bader charge is not an oxidation state: in a salt it's usually smaller, and in an alloy it also counts how the atoms share the space.", "Our own script averages the atoms' charges, and gives any maximum of the density on a bond between two like atoms of a non-metal or metalloid to those atoms.", "Electrons between the atoms, as in an electride, count as an atom's unless the density has a maximum there."], "values": {"mean_charges_e": {"Ba": 1.03, "Be": -0.08}, "charges_of_unlike_sites_e": {"Be1": -7.76, "Be2": 0.56}, "mean_basin_volumes_Å3": {"Ba": 22.1, "Be": 9.8}}, "structure": {"cell": {"a": 10.624}, "sites": [["Ba", "8a", 0.25, 0.25, 0.25], ["Be", "8b", 0, 0, 0], ["Be", "96i", 0, 0.1074, 0.174]], "relaxed_in": "r²SCAN", "starting_structure": "a calculated one from the Materials Project"}, "ground_state": {"method": "r²SCAN", "program": "our DFT code", "energy_above_hull_meV_per_atom": 36, "magnetic_order": "none"}, "run_times": {"this_property": ["Our DFT code, r²SCAN single point with Bader charges (28 atoms, 7×7×7 k-mesh): 77 s on 16 vCPUs (AMD EPYC)."]}}